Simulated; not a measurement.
{"formula": "Fe2Al3", "space_group": "I4/mmm", "property": "surface energy and work function", "of": {"face": "(0 0 1)", "termination": "Al, with Fe at 1.25 Å beneath it as cut"}, "method": {"name": "r²SCAN on a slab", "program": "dft", "known_error": "In our r²SCAN tests on four faces of Fe and Ni, work functions were 0.25 to 1.0 eV too low, and Fe's mean surface energy matched measurement; other magnets' are untested."}, "notes": ["The slab was started in the crystal's magnetic order, and no other was tried at the face.", "The surface stress is rough: in our test on one face of a metal, it went from 0.8 to 1.9 N/m with the mesh and the thickness.", "The moments are sizes, for each element's outermost atoms, however deep those lie. Each is within a sphere whose radius is about 0.4 of its atom's shortest bond, so a change in that bond at the face changes the value by that alone.", "The cut breaks 45.8 Al–Al (2.71 Å) and 22.9 Fe–Al (2.97 Å) bonds per nm², for the two new faces together.", "The slab is bare and stoichiometric. A learned potential (PET-OMat) chose its cut and starting positions, from which r²SCAN relaxed it. A reconstruction may have been missed, and no other thickness was tried.", "The remaining notes are on the crystal's structure and ground state.", "r²SCAN puts the magnetic metals Cr, Fe and Co too low in energy beside many of their compounds, so one that has been made can seem unstable, most of all where that element is among its competing phases.", "r²SCAN can give a metal moments that are too large, or that the real one lacks, and can choose the wrong order."], "values": {"surface_energy_J_per_m2": 1.21, "work_function_eV": 3.28, "tensile_surface_stress_averaged_over_directions_N_per_m": 1.8, "outer_atoms_move_out_from_slab_middle_A": {"Al": -0.04}, "moment_within_spheres_of_topmost_atoms_μB": {"Fe": 1.66}, "their_moment_within_spheres_in_the_crystal_μB": {"Fe": 1.23}}, "structure": {"cell": {"a": 2.956, "c": 14.215}, "sites": [["Fe", "4e", 0, 0, 0.3987], ["Al", "2a", 0, 0, 0], ["Al", "4e", 0, 0, 0.1894]], "relaxed_in": "r²SCAN", "starting_structure": "a calculated one from the Alexandria database", "slab": {"atoms": 20, "thickness_A": 14.2, "surface_cell": {"a": 4.18, "b": 4.18, "gamma": 90.0}}}, "ground_state": {"method": "r²SCAN", "program": "dft", "energy_above_hull_meV_per_atom": 56, "magnetic_order": "antiferromagnetic"}, "run_times": {"this_property": ["The learned potential PET-OMat, first guess at the structure, which DFT may not use (10 atoms): 8 s on 4 vCPUs (AMD EPYC).", "The learned potential PET-OMat, screening and relaxations of candidate slabs, 3 runs (at most 96 atoms): from 32 s (1 face) to 1.9 min (14 faces) on 16 vCPUs, summing to 3.5 min.", "r²SCAN relaxation in a fixed cell, 6 runs (spin-polarised, cell with vacuum): from 30 s (20 atoms, 81 k-points, 4 steps) to 8.2 min (50 atoms, 35 k-points, 7 steps) on 16 vCPUs (Intel Xeon), summing to 24 min.", "r²SCAN single point, 10 runs (spin-polarised): from 28 s (20 atoms, 169 k-points, cell with vacuum) to 11 min (40 atoms, 80 k-points, cell with vacuum) on 16 vCPUs (Intel Xeon), summing to 42 min.", "Together these used 18 vCPU-hours.", "These runs were for 6 cuts of its faces together."]}}